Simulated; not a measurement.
{"formula": "La5AuSe4", "space_group": "Immm", "property": "plasma frequency and Fermi velocity", "method": {"name": "r²SCAN+rVV10", "program": "The DFT code and BoltzTraP2 26.3.1", "known_error": "In our tests on 28 metals, its plasma frequencies missed the measured ones by 13% in the median and were mostly too high, most of all in the magnets Fe and FeSn, at 1.7 and 2.6 times the measured."}, "notes": ["BoltzTraP2 interpolated the bands from 6992 irreducible k-points. The sums over the Fermi surface are at 300 K, without spin–orbit coupling. The plasma frequency is Drude's, unscreened. All electrons are taken to have one mean free path λ, which isn't calculated. Correlations that make electrons heavier are left out."], "structure": {"cell": {"a": 4.279, "b": 6.144, "c": 21.75}, "sites": [["La", "2a", 0, 0, 0], ["La", "4i", 0, 0, 0.199], ["La", "4i", 0, 0, 0.4002], ["Au", "2d", 0.5, 0, 0.5], ["Se", "4j", 0.5, 0, 0.1011], ["Se", "4j", 0.5, 0, 0.299]], "relaxed_in": "r²SCAN+rVV10", "starting_structure": "a calculated one from the Alexandria database"}, "values": {"plasma_frequency_eV": 2.36, "rms_fermi_velocity_1e5_m_per_s": 3.04, "resistivity_times_mean_free_path_1e-16_ohm_m2": 30.1, "lowest_plasma_frequency_eV": 1.79, "highest_plasma_frequency_eV": 2.93, "resistivity_times_mean_free_path_along_best_axis_1e-16_ohm_m2": 19.4, "resistivity_times_mean_free_path_along_worst_axis_1e-16_ohm_m2": 49.3}, "ground_state": {"method": "r²SCAN+rVV10", "program": "dft", "energy_above_hull_meV_per_atom": 24, "magnetic_order": "none"}, "notes_on_the_results": {"notes": ["The plasma frequency is 2.93 eV along a, 2.21 along c and 1.79 along b, with a root mean square of 2.36. On their own k-mesh, these sums have 0.66 states per eV and atom at the Fermi level.", "The resistivity times λ is 19.4 × 10⁻¹⁶ Ω m² along a, 36.1 along c and 49.3 along b, with a harmonic mean of 30.1."]}, "run_times": {"this_property": ["r²SCAN+rVV10 single point with band energies, 15 runs (10 atoms, 160 k-points): from 16 s (bands at 65 k-points) to 87 s (bands at 1,748 k-points) on 16 vCPUs (AMD EPYC), summing to 13 min.", "BoltzTraP2, band interpolation and Boltzmann transport, 5 runs (10 atoms, 6 bands): from 4 s (65 irreducible k-points) to 33 s (2,144 irreducible k-points) on 4 vCPUs (AMD EPYC), summing to 53 s.", "BoltzTraP2, band interpolation and Boltzmann transport (10 atoms, 6 bands, 6,992 irreducible k-points): 5.3 min on 32 vCPUs (AMD EPYC).", "Together these used 6.2 vCPU-hours."]}}